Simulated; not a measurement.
{"formula": "Ca2Cu4AuAs3", "space_group": "P-4m2", "property": "relaxed structure and formation energy", "method": {"name": "r²SCAN", "program": "dft", "known_error": "On compounds other than oxides and halides in our tests, it missed measured formation enthalpies by 0.06 eV per atom and volumes by 1.6% on average. Its competing phases and elements may have used any of our builds. Put on one zero, their energies agreed within 0.13 meV per atom in nine of ten, but about one magnetic run in fifty ended in another state."}, "notes": ["A learned potential took the relaxation's first steps, and DFT finished it. No distortion of lower symmetry was looked for, except any that an order of spins or orbitals brings, so the crystal may be unstable against one.", "The values with spin–orbit coupling rest on a further run, with no atom moved. All the others leave it out.", "The hull is built from a list of measured and predicted phases of these elements, in the same method. Most of those were relaxed by a learned potential and then loosely by DFT, which in a few left the potential's cell as it was.", "In our tests the cohesive energies of 22 transition metals missed by 0.4 eV per atom on average, and a compound carries its elements' errors in proportion.", "The states at the Fermi level are averaged over about 0.1 eV.", "A label such as Cu1 counts that element's sites, in the structure's order.", "Our list of phases has no other structure of this formula, so none was compared."], "values": {"formation_energy_eV_per_atom": -0.545, "energy_above_hull_meV_per_atom": 48, "cohesive_energy_eV_per_atom": 3.72, "band_gap_eV": 0.0, "states_at_fermi_level_per_eV_per_atom": 0.32, "unenhanced_sommerfeld_coefficient_mJ_per_K2_per_mol_of_atoms": 0.75, "density_g_per_cm3": 7.1, "volume_Å3_per_atom": 17.68, "magnetic_order": "none", "formation_energy_with_spin_orbit_eV_per_atom": -0.546, "band_gap_with_spin_orbit_eV": 0.0, "states_at_fermi_level_with_spin_orbit_per_eV_per_atom": 0.32, "dimensions_of_bonding": 3, "is_polar": false, "nearest_neighbours_Å": {"Cu–As": 2.32, "Cu–Au": 2.53, "Ca–As": 3.13}, "neighbours": {"Ca": "6 As (4 at 3.13 and 2 at 3.37 Å), 8 Cu (4 at 3.16 and 4 at 3.26 Å) and 2 Au at 3.37 Å [CaAs₆ trigonal prism; 1 more As at 3.90 Å]", "Cu1 and Cu2": "4 As at 2.49 Å and 4 Cu at 2.92 Å [CuAs₄ tetrahedron]", "Cu3": "3 As (1 at 2.32 and 2 at 2.53 Å) and 2 Au at 2.53 Å [CuAs₃, flat, with angles of 109 and 125°]", "Au": "4 Cu at 2.53 Å and 4 As at 2.92 Å", "As1": "4 Cu at 2.53 Å, 4 Au at 2.92 Å and 4 Ca at 3.37 Å", "As2": "5 Cu (1 at 2.32 and 4 at 2.49 Å) and 4 Ca at 3.13 Å"}, "lowest_mixture_of_other_formulas": [{"formula": "CaCu4As2", "space_group": "P4_2/mnm", "share_of_atoms": 0.7, "formation_energy_eV_per_atom": -0.422, "structure_is_by_analogy": true}, {"formula": "CaAuAs", "space_group": "P6_3/mmc", "share_of_atoms": 0.3, "formation_energy_eV_per_atom": -0.992, "structure_is_from": "the Materials Project"}], "energy_above_that_mixture_meV_per_atom": 48}, "structure": {"cell": {"a": 4.134, "c": 10.348}, "sites": [["Ca", "2g", 0, 0.5, 0.2434], ["Cu", "1a", 0, 0, 0], ["Cu", "1b", 0.5, 0.5, 0], ["Cu", "2g", 0, 0.5, 0.6417], ["Au", "1c", 0.5, 0.5, 0.5], ["As", "1d", 0, 0, 0.5], ["As", "2g", 0, 0.5, 0.8661]], "relaxed_in": "r²SCAN", "before_relaxation": {"source": "a calculated one from the Alexandria database", "space_group": "P-4m2", "cell": {"a": 4.167, "c": 10.472}, "sites": [["Ca", "2g", 0, 0.5, 0.2418], ["Cu", "1a", 0, 0, 0], ["Cu", "1b", 0.5, 0.5, 0], ["Cu", "2g", 0, 0.5, 0.6431], ["Au", "1c", 0.5, 0.5, 0.5], ["As", "1d", 0, 0, 0.5], ["As", "2g", 0, 0.5, 0.8668]]}}, "notes_on_the_results": {"notes": ["Through its 6 As, Ca shares faces with 2 Ca, edges with 2 Ca, 9 Cu and 2 Au, and corners with 8 Ca (Ca–As–Ca 129 to 138°), 10 Cu and 4 Au. Through their 4 As, Cu1 and Cu2 each share edges with 4 Ca and 4 Cu, and corners with 8 Ca and 8 Cu (Cu–As–Cu 112 to 124°). Through its 3 As, Cu3 shares edges with 5 Ca and 2 Au, and corners with 2 Ca, 10 Cu (Cu–As–Cu 109 to 124°) and 4 Au. Through its 4 As, Au shares edges with 4 Ca, 4 Cu and 4 Au, and corners with 8 Ca, 8 Cu and 4 Au (Au–As–Au 180°).", "The formation energy is relative to fcc Ca, fcc Cu, fcc Au and black As (not its usual form).", "No lower state came from starting with parallel spins."]}, "run_times": {"relaxation_and_ground_state": ["The learned potential PET-MAD, first guess at the structure, which DFT may not use (10 atoms): 12 s on 4 vCPUs (AMD EPYC).", "r²SCAN single point, 5 runs (10 atoms): from 17 s (64 k-points, spin-polarised) to 34 s (486 k-points) on 4 vCPUs (AMD EPYC), summing to 2.0 min.", "r²SCAN relaxation, 2 runs (10 atoms, 5 steps): 14 s (256 k-points) and 18 s (486 k-points) on 16 vCPUs (AMD EPYC).", "r²SCAN single point with band energies (10 atoms, 256 k-points, bands at 126 k-points): 17 s on 16 vCPUs (AMD EPYC).", "r²SCAN single point with density of states (10 atoms, 147 k-points, 1,176-point k-mesh for the density of states): 37 s on 4 vCPUs (AMD EPYC).", "r²SCAN+SOC single point with density of states (10 atoms, 147 k-points, 1,176-point k-mesh for the density of states): 48 s on 16 vCPUs (AMD EPYC).", "Together these used 37 vCPU-minutes."]}}